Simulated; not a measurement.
{"property": "capture of carriers at a defect's level", "host": "hafnon, HfSiO₄", "formula": "HfSiO4", "space_group": "I4_1/amd", "defect": "a vacancy of Hf", "symbol": "v_Hf", "level": "(-3/-4)", "series": ["Capture at the levels of v_Hf in hafnon, HfSiO₄", "Capture at the (-3/-4) level of v_Hf in hafnon, HfSiO₄, alone and with a neighbouring defect", "Capture at the (-3/-4) level of defects on a site of Hf in hafnon, HfSiO₄", "Capture at the (-3/-4) level of a vacancy on a cation's site, in several hosts"], "method": "Every value is calculated by DFT, and not measured, in our plane-wave PAW DFT code. Each is under its method's name: the screened hybrid HSE06; DD-r²SCAN, which is r²SCAN with a share of 1/ε∞ = 0.269 of unscreened exact exchange; the middle-range hybrid HISS; or plain r²SCAN, whose gap is too narrow. The cell has 180 sites, on r²SCAN's lattice, with one mean-value k-point and smooth cutoffs centred on 510 eV (HSE06 and HISS) and 540 eV (DD-r²SCAN and r²SCAN). Each charge's start came from a search of many sites, shapes and spins in r²SCAN and HSE06, on an earlier build. HSE06 relaxed those starts. To find two states that a downhill path joins, one charge's structure is then given the other charge and relaxed. Each method relaxed both states at those spins, and followed each along the line through the minima, with closed shells kept unpolarised. Lower electronic states were searched for at both minima's structures, and not at the other points. The points take a looser SCF tolerance than the default, which moved a test's energy by under 0.2 meV. Where the carrier leaves its orbital on the defect, the difference of the two curves is extended as a straight line. Levels have Kumagai and Oba's correction (Phys. Rev. B 89, 195205), and count from that method's own band edges. The ions beyond the cell are added, as a second vibration that a point charge displaces, to the relaxation energies, Huang–Rhys factors, light, barriers and cross-sections. Cross-sections follow Alkauskas, Yan and Van de Walle (Phys. Rev. B 90, 075202), on each method's anharmonic curves. All take HSE06's electron–phonon coupling with the bands within 26 meV of the edge, uncorrected for the cell's charge, and a point charge's Sommerfeld factor at HSE06's harmonic mean mass. That analysis is by our own code. There is no spin–orbit coupling, dispersion term, vibrational entropy or narrowing of the gap by vibrations.", "lab_check": {"result": "This kind missed most of the marks that were set before it was compared with measurements. Only its levels passed. The figures are HSE06's, mostly for Si, Ge and GaN, and no gate oxide or silicon nitride was checked.", "levels": "Passed in HSE06 and DD-r²SCAN, and missed in the other two. 55 of 57 were found, and missed by 0.13 eV on average (10% of the gap), and by up to 0.67. DD-r²SCAN's missed by 0.13, HISS's by 0.18 and r²SCAN's by 0.28. Differences within a host missed by 0.14 eV, which is 90% of their mean size, though those over 0.2 eV had the right sign in 93% of pairs. The only three in oxides (Ga₂O₃ and ZnO) were all about 0.4 eV too shallow (34 to 71% of their depth). HSE06's gaps of GaN and AlN are 8% too narrow, and the other hybrids' 5 to 16% too wide. Oxides' gaps may be further off.", "relaxation_energies": "Missed. 20 were too large by 0.17 eV on average (53% of the measured mean), as an offset and not a factor, and the other hybrids' were larger still. In GaN about 0.07 eV of that comes from how the measured ones are defined. Changes within a host were good to 28%, and those over 0.1 eV had the right sign in 96% of pairs. Ten phonon energies were 37% too low, largely as they leave out the ions beyond the cell.", "light": "Missed. All 16 energies were too low, by 0.45 eV on average (17%; DD-r²SCAN's missed by 12% and HISS's by 11%) and by up to 1.3 in ZnO, though changes over 0.2 eV within a host all had the right sign. Ten widths in GaN were within 11% on average, but their order was unreliable.", "cross_sections": "Missed badly. 30 of 44 got a value. The 16 that release under three times their relaxation energy were off by a median factor of 10, and by up to 10⁵. The other 14 were off by a median factor of about 6,000, and by up to 10¹⁰ or more, nearly all too low, as were all 7 at attractive centres.", "barriers": "Missed. The cross-sections' own had a value for only 11, which missed by 0.02 eV on average, or as much as their size. Of the 16 classical barriers on the curves, 8 were under 0.1 eV, and the rest were 0.12 to 2.3 eV. So a high barrier or a small cross-section here doesn't show that the real capture is slow."}, "known_error": "A random sample, of 69 levels of 25 defects, was repeated in HSE06 in a cell about twice as large, at one k-point. In gaps over 2 eV the levels moved by 0.3% of the gap on average, the relaxation energies by 1.5% of their mean and the barriers by 5% of theirs. In narrower gaps those were 1.3%, 7% and 27%, the last mostly in a few cases. Cross-sections typically moved under twofold, but at worst by over 10⁵ (in Ge). By the later, fuller set of those repeats, about one in nine distances between the minima, and one in seven Huang–Rhys factors, moved by 10% or more. Searching 26 crossings in all coordinates changed their barriers by about 20% of their mean, and lowered 5 by over 0.1 eV. In a small cell, VASP's HSE06 repeated 172 sums of the two relaxation energies to 0.3% of their mean in the wider gaps, and to 0.5% in the narrower. In one more it ended in another electronic state, and was 55% higher. A barrier that rests on an extended curve is rough. Searching 61 defects again, with three times the random moves, found a lower state at 7 of their 183 stable charges (4%).", "definitions": "Q is the mass-weighted distance along the straight line from the higher charge's minimum (x = 0) to the lower's (x = 1). A charge's relaxation energy is its energy at the other's structure above its own minimum. Its phonon energy is from the cell's curvature along Q about that minimum, and its Huang–Rhys factor counts the phonons in its relaxation. A barrier on the curves is the least classical energy at which the two states meet, with the carrier at its band's edge. Tunnelling or a crossing off the line can make a real activation energy far lower, and a repulsive centre's field adds to it. Marcus's is (released − λ)²/4λ, for the mean relaxation energy λ, where the two are within twofold. A capture is inverted if it releases more than the final charge's relaxation energy. Light's energies are vertical ones, between the level and that band's edge. They're given where they lie in the gap and both charges keep the carrier on the defect, and don't show that it glows. A width is at half height, for a Gaussian. It takes one vibration along the line for all those in the cell, and so is narrower than they would give wherever soft and stiff ones both take part. A cross-section is for direct capture by many phonons alone, into one final structure, and is the coefficient over √(3kT/m), with the density-of-states mass. It leaves out capture through excited or hydrogen-like states, other vibrations, Auger capture and light, so a real one can be far larger. The carrier is taken to be in its band, though many oxides trap holes by themselves. A host's atom between the sites, with an empty site beside it, has sometimes just swung aside by about 1 Å, with its bonds whole. A small v is a vacancy.", "notes_with_values_in_HSE06_unless_they_name_another_method": ["Some of these results are doubtful; see the notes after them."], "band_gap_eV": {"HSE06": 7.24, "DD-r²SCAN": 8.59, "HISS": 8.21, "r²SCAN": 5.99}, "level_above_valence_band_eV": {"HSE06": 1.96, "DD-r²SCAN": 2.79, "HISS": 2.61, "r²SCAN": 1.31}, "distance_between_the_minima_u½Å": {"HSE06": 2.62, "DD-r²SCAN": 2.7, "HISS": 2.7, "r²SCAN": 1.49}, "longest_move_of_an_atom_Å": {"HSE06": 0.17, "DD-r²SCAN": 0.18, "HISS": 0.18, "r²SCAN": 0.05}, "part_of_each_relaxation_energy_from_ions_beyond_the_cell_eV": 0.31, "states": [{"charge": -3, "net_spin_μB": 1, "structure_in_HSE06": "An 8-fold site of Hf is empty.", "relaxation_energy_eV": {"HSE06": 0.93, "DD-r²SCAN": 1.32, "HISS": 1.46, "r²SCAN": 0.51}, "phonon_energy_meV": {"HSE06": 35, "DD-r²SCAN": 36, "HISS": 37, "r²SCAN": 29}, "Huang_Rhys_factor": {"HSE06": 21.0, "DD-r²SCAN": 31.0, "HISS": 34.0, "r²SCAN": 10.0}}, {"charge": -4, "net_spin_μB": 0, "structure_in_HSE06": "An 8-fold site of Hf is empty.", "relaxation_energy_eV": {"HSE06": 1.54, "DD-r²SCAN": 1.66, "HISS": 1.71, "r²SCAN": 0.57}, "phonon_energy_meV": {"HSE06": 43, "DD-r²SCAN": 44, "HISS": 45, "r²SCAN": 32}, "Huang_Rhys_factor": {"HSE06": 32.0, "DD-r²SCAN": 34.0, "HISS": 35.0, "r²SCAN": 12.0}}], "electron_capture": {"reaction": "v_Hf(-3) + e⁻ → v_Hf(-4)", "centre": "repulsive", "energy_released_eV": {"HSE06": 5.28, "DD-r²SCAN": 5.8, "HISS": 5.59, "r²SCAN": 4.69}, "barrier_on_the_curves_eV": {"DD-r²SCAN": "over 2.5", "HISS": "over 2.5", "r²SCAN": "over 2.5"}, "Marcus's_barrier_eV": {"HSE06": "over 2.5", "DD-r²SCAN": "over 2.5", "HISS": "over 2.5", "r²SCAN": "over 2.5"}, "emitted_light_eV": {"HSE06": 3.74, "DD-r²SCAN": 4.14, "HISS": 3.88, "r²SCAN": 4.12}, "its_width_at_0_K_eV": {"HSE06": 0.64, "DD-r²SCAN": 0.66, "HISS": 0.67, "r²SCAN": 0.46}, "absorbed_light_that_frees_the_carrier_eV": {"HSE06": 6.21, "DD-r²SCAN": 7.12, "HISS": 7.06, "r²SCAN": 5.19}, "doubts_on_the_cross_section": "In HSE06 the capture releases over three times its relaxation energy, where one vibration gives far too little, and other routes usually take over. A point charge overstates the repulsion of so heavy or weakly screened a carrier.", "direct_multiphonon_cross_section_at_300_K_cm²": {"HSE06": "under 1e-24", "DD-r²SCAN": "under 1e-24", "HISS": "under 1e-24", "r²SCAN": "under 1e-24"}, "in_HSE06": {"coupling_eV_per_u½Å": 0.0087, "coupling_taken_at": "v_Hf(-3)", "Sommerfeld_factor_at_300_K": 1e-10}}, "hole_capture": {"reaction": "v_Hf(-4) + h⁺ → v_Hf(-3)", "centre": "attractive", "energy_released_eV": {"HSE06": 1.96, "DD-r²SCAN": 2.79, "HISS": 2.61, "r²SCAN": 1.31}, "barrier_rests_on_an_extended_curve_in": "HSE06, DD-r²SCAN, HISS and r²SCAN", "barrier_on_the_curves_eV": {"HSE06": "0.1 to 0.3, by where the extension begins"}, "Marcus's_barrier_eV": {"HSE06": 0.11, "DD-r²SCAN": 0.28, "HISS": 0.17, "r²SCAN": 0.27}, "emitted_light_eV": {"HSE06": 1.03, "DD-r²SCAN": 1.46, "HISS": 1.15, "r²SCAN": 0.8}, "its_width_at_0_K_eV": {"r²SCAN": 0.43}, "absorbed_light_that_frees_the_carrier_eV": {"HSE06": 3.5, "DD-r²SCAN": 4.45, "HISS": 4.32, "r²SCAN": 1.88}, "doubts_on_the_cross_section": "An attractive centre often captures much faster through its hydrogen-like states. A value over 1.2e-14 cm² passes what s-wave scattering allows at 300 K, so it only shows that the capture is very fast.", "direct_multiphonon_cross_section_at_300_K_cm²": {"DD-r²SCAN": 1.7e-15, "HISS": 2.2e-14, "r²SCAN": 2e-15}, "its_range_among_the_hybrids_in_decades": 1.1, "in_HSE06": {"coupling_eV_per_u½Å": 0.023, "coupling_taken_at": "v_Hf(-3)", "Sommerfeld_factor_at_300_K": 84.0}}, "agreement_between_methods": {"the_level_lies": {"in the gap's lower half": "HSE06, DD-r²SCAN, HISS and r²SCAN"}, "the_lower_barrier_on_the_curves_is": {"the hole's": "DD-r²SCAN, HISS and r²SCAN"}, "the_electron's_capture_is": {"inverted": "HSE06, DD-r²SCAN, HISS and r²SCAN"}, "the_hole's_capture_is": {"inverted": "HSE06, DD-r²SCAN, HISS and r²SCAN"}, "range_of_λ_among_the_hybrids_as_percent_of_its_mean": 24}, "atoms_in_HSE06": {"orbital_that_takes_the_carrier": "By Löwdin's projections at x = 0.5 and one k-point, which can make like atoms differ, it has 69% on O1 (mostly p), and 2% on the half of the atoms that is furthest from the defect.", "bonds_and_near_distances_that_change_most_Å_from_-3_to_-4": ["Hf1–O1 2.348 → 2.043", "O1–O7 2.949 → 3.128", "O8–O1 2.943 → 3.118", "O4–O1 4.234 → 4.378", "Hf1–O12 2.257 → 2.398", "Hf1–O11 2.250 → 2.387", "O1–Si1 1.691 → 1.578", "O10–Hf3 2.115 → 2.031", "O9–Hf2 2.307 → 2.227"], "shortest_distances_between_a_vacancy's_neighbours_Å": ["O–O 2.66 → 2.68 (2.48 in the perfect crystal)", "O–O 2.66 → 2.68 (2.48 in the perfect crystal)", "O–O 2.67 → 2.68 (2.48 in the perfect crystal)", "O–O 2.68 → 2.68 (2.43 in the perfect crystal)", "O–O 2.68 → 2.68 (2.43 in the perfect crystal)", "O–O 2.69 → 2.68 (2.48 in the perfect crystal)"], "columns": "atom | place at x = 0, in Å from the defect's middle | move to x = 1, in Å | moments at x = 0 and 1, in μB | Bader charges likewise", "nearest_atoms": ["O1 | -0.01 2.05 -0.47 | 0.00 0.14 0.10 | 0.82 0.00 | -0.87 -1.51", "O2 | -2.18 0.02 0.37 | -0.01 -0.02 0.01 | 0.01 0.00 | -1.51 -1.51", "O3 | 2.18 0.03 0.38 | 0.01 -0.03 0.01 | 0.01 0.00 | -1.51 -1.51", "O4 | 0.00 -2.18 -0.38 | 0.00 0.00 0.00 | 0.00 0.00 | -1.51 -1.51", "O5 | 0.01 1.36 2.13 | 0.00 -0.01 0.03 | 0.00 0.00 | -1.51 -1.52", "O6 | 0.00 -1.33 2.15 | -0.01 -0.01 0.01 | 0.00 0.00 | -1.52 -1.52", "O7 | 1.34 0.03 -2.15 | 0.00 -0.03 -0.01 | 0.01 0.00 | -1.52 -1.52", "O8 | -1.34 0.03 -2.16 | 0.00 -0.03 0.00 | 0.01 0.00 | -1.52 -1.52", "Hf1 | 0.00 3.23 1.55 | 0.00 -0.07 -0.13 | 0.01 0.00 | 2.83 2.82", "Si1 | 0.00 3.36 -1.54 | 0.00 -0.05 0.05 | 0.04 0.00 | 3.29 3.30", "O9 | -2.05 3.26 1.05 | -0.05 0.05 0.05 | 0.02 0.00 | -1.54 -1.55", "O10 | 0.00 4.52 -0.43 | 0.00 0.10 -0.09 | 0.01 0.00 | -1.55 -1.55", "O11 | -1.22 3.37 3.44 | -0.02 -0.02 0.01 | 0.00 0.00 | -1.54 -1.55", "O12 | 1.23 3.38 3.44 | 0.02 -0.02 0.02 | 0.00 0.00 | -1.54 -1.55", "Hf2 | -3.29 3.28 3.00 | 0.02 0.01 -0.01 | 0.00 0.00 | 2.84 2.83", "Hf3 | 0.00 6.58 0.01 | 0.00 -0.01 0.00 | 0.00 0.00 | 2.84 2.83"]}, "curves_in_HSE06": {"columns": "x | Q in u½Å | the cell's energy in eV above its own minimum, of v_Hf(-3) | of v_Hf(-4). Brackets mark a point that the curve leaves out, as one charge's electrons are changing their state there or before it, and a dash one that wasn't obtained.", "points": ["-1.66 | -4.35 | 2.599 | 7.168", "-1.21 | -3.16 | 1.395 | 5.156", "-0.78 | -2.05 | 0.594 | 3.520", "-0.37 | -0.98 | 0.139 | 2.210", "0.00 | 0.00 | 0.000 | 1.237", "0.25 | 0.66 | 0.062 | 0.726", "0.50 | 1.31 | 0.244 | 0.338", "0.75 | 1.97 | (0.490) | 0.089", "1.00 | 2.62 | (0.622) | 0.000", "1.32 | 3.45 | (0.851) | 0.165", "1.60 | 4.19 | (1.355) | 0.629", "1.87 | 4.89 | – | 1.434", "2.13 | 5.58 | – | 2.641"]}, "host_crystal": {"primitive_cell_Å": ["3.2906 3.2906 2.9854", "-3.2906 -3.2906 2.9854", "3.2906 -3.2906 -2.9854"], "supercell_matrix": [[3, 1, 1], [-1, 0, 2], [-2, -3, -2]], "nearest_image_Å": 13.7, "means_over_directions_in_r²SCAN": {"optical_permittivity": 3.72, "static_permittivity": 11.6, "mean_longitudinal_optical_phonon_meV": 95}, "masses_of_one_band_and_valley_in_HSE06": {"electron": {"density_of_states": 6.1, "harmonic_mean": 2.6}, "hole": {"density_of_states": 3.6, "harmonic_mean": 2.3}}}, "notes_on_the_results": {"notes_with_values_in_HSE06_unless_they_name_another_method": ["v_Hf(-3) is never the lowest charge (a negative U), by at least 0.19 eV: -2 and -4 are equal at 2.15 eV from the valence band's edge.", "In HSE06 the range of the hole's barrier includes an extension from a point at which two orbitals seem to mix, which tends to be too high.", "In HSE06, DD-r²SCAN and HISS the carrier changes its orbital on the defect between the minima. The curves keep to one orbital, so barriers beyond that change are less sure.", "In r²SCAN v_Hf(-3) has a partly filled level, so its values are less sure."]}, "run_times": ["HSE06 relaxation and search for lower electronic states in our DFT code, 3 runs (179 atoms): 28 to 37 s each on one H100.", "HSE06 in our DFT code: both charges' relaxations, the points of both curves, and the searches for lower electronic states (179 atoms): 308 s on one H100.", "HSE06 relaxation of the perfect supercell, and band edges in the primitive cell, in our DFT code (180 atoms): 23 s on one H200.", "HSE06 electron–phonon couplings with the band edges in our DFT code (179 atoms): 290 s on one H100.", "DD-r²SCAN in our DFT code: both charges' relaxations, the points of both curves, and the searches for lower electronic states (179 atoms): 371 s on one H100.", "DD-r²SCAN relaxation of the perfect supercell, and band edges in the primitive cell, in our DFT code (180 atoms): 21 s on one H200.", "HISS in our DFT code: both charges' relaxations, the points of both curves, and the searches for lower electronic states (179 atoms): 324 s on one H100.", "HISS relaxation of the perfect supercell, and band edges in the primitive cell, in our DFT code (180 atoms): 57 s on one H200.", "r²SCAN in our DFT code: both charges' relaxations, the points of both curves, and the searches for lower electronic states (179 atoms): 1,977 s on 32 vCPUs (AMD EPYC 9755).", "r²SCAN relaxation of the perfect supercell, and band edges in the primitive cell, in our DFT code (180 atoms): 29 s on 32 vCPUs (AMD EPYC)."]}